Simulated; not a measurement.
{"formula": "BaZnMnF6", "space_group": "P312", "property": "phonon spectrum", "method": {"name": "harmonic phonons by finite displacements in r²SCAN+U", "program": "Our DFT code for the forces and phonopy 4.13 for the interpolation, with our own scripts for the force constants and sums", "known_error": "In our tests of r²SCAN, 11 of 136 crystals with a measured structure had an imaginary mode, and in 7 crystals whose lowest mode was at 20i to 73i cm⁻¹, VASP's lay within 9 cm⁻¹ of it."}, "notes": ["The force constants are from frozen waves at 4 distinct wavevectors, on a superlattice that is at least 10 Å across.", "The LO–TO splitting is from Born charges and ε∞ found by perturbation theory in our DFT code with PBEsol+U, on the crystal as relaxed in PBEsol+U, with a U of 3.9 eV on Mn, so the longitudinal modes and the highest frequency are less sure than the rest.", "The optical frequencies at Γ are without the shift of the longitudinal modes.", "The zone's boundary is listed only where a wave doubles the cell.", "The dispersion's lines are in the reciprocal axes of the conventional cell, and run from Γ up to the wave that doubles the primitive cell. A point with * is interpolated, which is least sure for the lowest branches, and can make a real mode imaginary. At ζ = 0 the longitudinal modes have their shift for that direction.", "A negative frequency is an imaginary one.", "The remaining notes are on the crystal's structure and ground state.", "In our tests on five chlorides and bromides, the gap in r²SCAN with a U was up to 1.5 eV too narrow. We have tested no fluoride, whose gap may be several eV too narrow.", "r²SCAN+U can choose the wrong magnetic order, or give one to a crystal that really has none."], "caution": "Some of these results are doubtful; see the notes after them.", "values": {"has_imaginary_modes": true, "most_imaginary_frequency_cm-1": -28, "most_imaginary_at": "L", "highest_frequency_cm-1": 446, "optical_frequencies_at_gamma_cm-1": [57, 98, 98, 106, 106, 121, 160, 160, 172, 196, 228, 228, 242, 242, 277, 277, 313, 313, 330, 342, 384, 384, 401, 428], "highest_longitudinal_frequency_at_gamma_cm-1": 446, "frequencies_at_zone_boundary_cm-1": {"L": [-28, 52, 69, 69, 84, 103, 107, 123, 126, 140, 169, 177, 197, 216, 228, 242, 263, 287, 313, 325, 334, 342, 351, 365, 407, 411, 427], "M": [22, 35, 57, 80, 87, 97, 114, 129, 142, 163, 169, 171, 176, 202, 229, 246, 254, 283, 318, 323, 327, 333, 359, 377, 411, 419, 434], "A": [68, 68, 75, 75, 80, 88, 88, 123, 125, 153, 168, 168, 188, 227, 227, 240, 240, 287, 287, 317, 317, 343, 376, 376, 399, 430, 446]}, "dispersion_cm-1": {"(ζ, 0, 0)": {"ζ = 0": [0, 0, 0, 57, 98, 105, 106, 120, 121, 160, 172, 172, 196, 228, 228, 242, 243, 277, 284, 313, 330, 342, 384, 385, 401, 428, 435], "ζ = 1/4*": [9, 47, 62, 69, 73, 102, 113, 114, 126, 163, 164, 183, 186, 214, 229, 244, 251, 280, 298, 316, 328, 340, 375, 381, 407, 421, 436], "ζ = 1/2": [22, 35, 57, 80, 87, 97, 114, 129, 142, 163, 169, 171, 176, 202, 229, 246, 254, 283, 318, 323, 327, 333, 359, 377, 411, 419, 434]}, "(ζ, ζ, 0)": {"ζ = 0": [0, 0, 0, 57, 98, 105, 106, 120, 121, 160, 172, 172, 196, 228, 228, 242, 243, 277, 284, 313, 330, 342, 384, 385, 401, 428, 435], "ζ = 1/3*": [26, 38, 61, 77, 80, 91, 111, 140, 147, 164, 167, 182, 185, 187, 225, 231, 266, 288, 313, 327, 327, 330, 366, 372, 415, 416, 432], "ζ = 1/2": [22, 35, 57, 80, 87, 97, 114, 129, 142, 163, 169, 171, 176, 202, 229, 246, 254, 283, 318, 323, 327, 333, 359, 377, 411, 419, 434]}, "(0, 0, ζ)": {"ζ = 0": [0, 0, 0, 89, 98, 98, 106, 106, 123, 160, 160, 172, 203, 228, 228, 242, 242, 277, 277, 313, 313, 341, 385, 385, 401, 428, 446], "ζ = 1/4*": [39, 39, 57, 89, 94, 97, 98, 102, 126, 163, 163, 165, 198, 227, 228, 240, 242, 281, 283, 314, 315, 342, 381, 381, 400, 429, 446], "ζ = 1/2": [68, 68, 75, 75, 80, 88, 88, 123, 125, 153, 168, 168, 188, 227, 227, 240, 240, 287, 287, 317, 317, 343, 376, 376, 399, 430, 446]}}, "density_of_states": {"bin_width_cm-1": 25, "percent_of_modes": [1, 5, 8, 7, 7, 6, 6, 8, 3, 8, 3, 6, 5, 8, 5, 3, 7, 4], "percent_imaginary": 0.2}, "mean_frequency_cm-1": null, "zero_point_energy_meV_per_atom": null, "vibrational_entropy_J_per_K_mol_atoms": null, "isochoric_heat_capacity_J_per_K_mol_atoms": null}, "structure": {"cell": {"a": 5.486, "c": 5.552}, "sites": [["Ba", "1a", 0, 0, 0], ["Zn", "1d", "1/3", "2/3", 0.5], ["Mn", "1f", "2/3", "1/3", 0.5], ["F", "6l", 0.0111, 0.3799, 0.293]], "relaxed_in": "r²SCAN+U (U = 1.7 eV on Mn)", "starting_structure": "a calculated one from the Alexandria database"}, "ground_state": {"method": "r²SCAN+U", "program": "our DFT code", "energy_above_hull_meV_per_atom": 29, "magnetic_order": "ferromagnetic", "kind_of_order_is_decided_in_this_method": false}, "notes_on_the_results": {"notes": ["There are imaginary modes at 1 of the 4 wavevectors that were calculated. The lowest calculated mode is 28i cm⁻¹ at L. It has 46% of its kinetic energy on Ba and 38% on F, and moves the atoms mostly perpendicular to c. F moves furthest. So the crystal would distort at 0 K, unless zero-point motion prevents it. Heat can make such a structure stable, which harmonic phonons can't show.", "The sums over the modes don't count as values, since they need every mode to be real. With every imaginary mode, which is 0.2% of all, taken as a real one of the same size, the sums over the zone give a mean frequency of 220 cm⁻¹, a zero-point energy of 41.0 meV per atom, and at 298 K an entropy of 30.1 and a heat capacity of 22.2 J/(K·mol of atoms).", "The forces are those of its calculated ferromagnetic order at 0 K.", "The remaining notes are on the crystal's structure and ground state.", "The magnetic order is undecided, since the lowest states are too close to rank with confidence.", "The gap depends on the order: in r²SCAN+U and on the same k-points, another state, with opposed spins and no net moment, has a gap that is 0.14 eV wider."]}, "run_times": {"this_property": ["Our DFT code, r²SCAN+U single point, 13 runs (9 atoms, 96 k-points, spin-polarised): 17 to 27 s each on 4 vCPUs (AMD EPYC), summing to 5.4 min.", "Our DFT code, r²SCAN+U single point, 34 runs (18 atoms, 48 k-points, spin-polarised): 13 to 20 s each on 16 vCPUs (AMD EPYC), summing to 9.2 min.", "Our DFT code, PBEsol+U single point, 2 runs (9 atoms, spin-polarised): 9 s (81 k-points) and 19 s (7×7×7 k-mesh) on 4 vCPUs (AMD EPYC).", "Our DFT code, PBEsol+U relaxation (9 atoms, 81 k-points, spin-polarised, 5 steps): 14 s on 4 vCPUs (AMD EPYC).", "Our DFT code, PBEsol+U single point with band energies, 3 runs (9 atoms, 7×7×7 k-mesh, spin-polarised): from 20 s (bands at 15 k-points) to 31 s (bands at 67 k-points) on 4 vCPUs (AMD EPYC), summing to 74 s.", "Our DFT code, PBEsol+U DFPT permittivity and Born charges with their ground state (9 atoms, 81 k-points, further k-points of its own for the field's response, spin-polarised): 15 s on 16 vCPUs (AMD EPYC).", "phonopy, phonon spectrum and thermal properties from given force constants (9 atoms): 2 s on 4 vCPUs (Intel Xeon).", "phonopy, phonon density of states from given force constants (9 atoms): 2 s on 4 vCPUs (Intel Xeon).", "phonopy, phonon dispersion from given force constants (9 atoms): 1 s on 4 vCPUs (Intel Xeon).", "Together these used 3.0 vCPU-hours."]}}